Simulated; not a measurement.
{"material": "amorphous Al₄₁Ta₃₂La₂₇ oxide", "family": "amorphous high-κ oxides", "design": {"base": "Al", "second": "Ta", "second_percent": 32, "third": "La", "third_percent": 27, "fourth": null, "fourth_percent": 0, "nitrogen": 0}, "nominal_atomic_percent": {"Al": 14.54, "La": 9.57, "O": 64.54, "Ta": 11.35}, "method": "One cell of this glass, which learned potentials quenched from the melt and DFT then relaxed. One cell's values scatter about the glass's. Springs kept the hot anions from pairing. So fast a quench leaves more disorder than a real glass has, and the composition may really crystallise or unmix. VASP then calculated the cells in r²SCAN+rVV10 at one k-point, without spin. A cell counts as relaxed if no force is over 0.15 eV/Å. A learned potential proposes how the ions follow a strain or a field, and directions in which it slides are pinned. That can leave one cell's modulus a fifth too high. The moduli are Voigt's averages, an upper bound. Neighbours are counted within 1.32 times the cation's usual distance to its three nearest anions, and their means are over the cations. The mean bond length averages each kind of bond's median. The formation energy is from the elements' crystals and molecules, whose runs had their own cutoff and k-meshes, with no correction. The electrons' responses are plain r²SCAN's. The spectrum is of independent electrons on a finer mesh, with the empty bands raised by HSE06's shift. Tauc's line is fitted where α is 30,000 to 200,000 per cm, and no gap is given where it ends well below the cells' lowest transitions. The index is at 633 nm, from ε∞ in a finite field, with that spectrum's dispersion.", "check_against_measurements": {"summary": "Against measurements on dense films and bulk glasses of oxides and oxynitrides, this method's mean error, and its root-mean-square error in a change, were: density 1% low and 5% (45 cases); Young's modulus 18% low and 21% (29 cases); index 1% high and 3% (34 cases); dielectric constant κ 3% low and 37% (76 cases); Tauc gap 13% low and 23% (31 cases, and 1 with no value). Over amorphous materials of all sorts, they were 1% high and 2% for 50 bond lengths, and 1% high and 13% for 53 coordination numbers. No formation energy or thermal conductivity was compared.", "properties": {"density": {"bar": "met", "least_change_taken_as_resolved": "12%"}, "Young's modulus": {"bar": "missed, with an error in a change of 21% (23% among films), against a bar of 11% and 64% for predicting no change", "least_change_taken_as_resolved": "26%"}, "refractive index": {"bar": "missed, with an error in a change of 4.1% among films, against a bar of 3.5% and 19% for predicting no change", "least_change_taken_as_resolved": "7%"}, "dielectric constant κ": {"bar": "missed, with an error in a change of 37% (45% among films), against a bar of 15% and 90% for predicting no change", "least_change_taken_as_resolved": "57%"}, "Tauc gap": {"bar": "missed, with an error in a change of 23%, against a bar of 9% and 39% for predicting no change", "least_change_taken_as_resolved": "26%"}, "mean bond length": {"bar": "missed, with an error in a change of 2.7% among films, against a bar of 2% and 22% for predicting no change", "least_change_taken_as_resolved": "4%"}, "mean coordination number": {"bar": "missed, with an error in a change of 13% (15% among films), against a bar of 10% and 69% for predicting no change", "least_change_taken_as_resolved": "17%"}}}, "atoms_in_the_cell": {"Al": 14, "La": 10, "O": 66, "Ta": 12}, "density_g_per_cm3": 5.915, "mean_coordination": 5.611, "mean_bond_length_angstrom": 2.105, "formation_energy_ev_per_atom": -3.331, "static_dielectric_constant": 15.242, "refractive_index": 1.92, "tauc_gap_ev": 5.132, "electronic_dielectric_constant": 3.581, "hse06_gap_between_levels_at_gamma_ev": 4.965, "failures": ["It gave no elastic constants. They came out unstable, which this method's noise can cause."], "structure_from_the_learned_potential": {"cubic_cell_side_angstrom": 11.236, "positions_angstrom": {"Al": [[10.463, 3.034, 5.442], [1.657, 3.572, 4.346], [3.139, 1.275, 5.849], [4.673, 9.709, 9.585], [3.763, 7.252, 7.728], [9.94, 3.488, 10.838], [5.071, 3.135, 4.958], [10.107, 2.415, 2.455], [5.158, 5.3, 0.348], [8.642, 1.635, 8.93], [7.194, 10.878, 10.91], [8.127, 4.769, 1.612], [4.15, 4.494, 9.27], [3.791, 5.424, 3.191]], "La": [[9.837, 7.585, 6.94], [1.842, 7.986, 1.681], [5.694, 1.229, 7.983], [0.413, 10.61, 3.869], [1.9, 10.083, 7.498], [7.705, 6.053, 9.571], [11.117, 0.128, 11.11], [3.527, 0.163, 1.23], [7.122, 6.064, 4.738], [1.606, 4.359, 0.672]], "O": [[9.937, 6.45, 4.866], [1.91, 3.172, 8.5], [10.241, 9.809, 5.947], [8.839, 4.77, 0.051], [3.186, 2.824, 5.019], [0.401, 6.096, 7.888], [1.384, 10.717, 1.718], [3.471, 5.613, 8.134], [4.701, 2.227, 1.464], [6.197, 2.204, 3.834], [5.943, 9.658, 10.806], [5.429, 7.644, 3.499], [8.0, 3.45, 8.861], [4.345, 2.728, 9.094], [2.892, 8.156, 6.384], [6.165, 3.574, 6.348], [11.125, 4.229, 9.782], [3.531, 8.503, 8.99], [1.21, 0.38, 9.154], [8.798, 10.352, 0.248], [5.034, 11.113, 3.026], [6.336, 6.824, 0.459], [4.944, 1.207, 5.628], [8.095, 5.622, 7.124], [10.892, 3.017, 1.03], [9.655, 1.869, 10.314], [7.721, 8.079, 5.547], [5.262, 9.651, 5.261], [9.821, 7.044, 9.715], [4.225, 6.187, 1.655], [2.993, 6.75, 3.993], [7.801, 11.222, 3.808], [0.045, 2.851, 3.756], [9.466, 8.988, 2.727], [7.337, 10.673, 6.278], [7.754, 8.285, 8.214], [7.26, 0.722, 9.578], [10.214, 1.249, 5.479], [9.665, 0.173, 8.266], [8.831, 3.737, 5.196], [1.519, 6.527, 10.884], [8.384, 6.153, 2.66], [0.015, 6.169, 2.041], [3.959, 8.925, 1.119], [2.879, 9.424, 3.717], [8.028, 1.699, 7.13], [0.367, 8.661, 8.306], [3.249, 0.891, 7.54], [2.135, 1.87, 11.184], [6.922, 9.326, 2.007], [3.873, 0.052, 9.989], [5.079, 4.706, 4.128], [5.685, 5.164, 9.839], [0.351, 8.918, 11.131], [0.803, 3.909, 5.873], [9.953, 0.614, 2.309], [5.479, 10.045, 8.043], [1.913, 0.178, 5.385], [8.461, 3.136, 2.305], [5.318, 7.393, 6.754], [7.078, 0.753, 1.163], [0.432, 8.273, 3.576], [6.4, 4.252, 1.316], [3.639, 4.513, 10.979], [10.13, 3.363, 7.315], [2.388, 4.36, 2.974]], "Ta": [[8.491, 10.446, 2.158], [6.42, 2.361, 1.971], [6.024, 0.009, 4.501], [0.318, 7.561, 9.854], [0.457, 4.26, 7.961], [3.824, 8.277, 4.706], [7.995, 3.722, 6.939], [6.591, 8.85, 6.903], [10.178, 7.13, 3.175], [2.668, 1.609, 9.398], [9.203, 0.049, 6.499], [5.559, 8.09, 1.604]]}}, "structure_relaxed_by_dft": {"cubic_cell_side_angstrom": 11.192, "positions_angstrom": {"Al": [[10.411, 3.089, 5.413], [1.664, 3.589, 4.317], [3.129, 1.321, 5.834], [4.61, 9.603, 9.599], [3.724, 7.171, 7.712], [9.869, 3.499, 10.748], [5.086, 3.144, 4.941], [10.055, 2.431, 2.43], [5.128, 5.276, 0.315], [8.613, 1.617, 8.916], [7.16, 10.777, 10.874], [8.068, 4.77, 1.598], [4.126, 4.444, 9.21], [3.803, 5.405, 3.148]], "La": [[9.783, 7.58, 6.93], [1.814, 7.955, 1.644], [5.675, 1.155, 7.958], [0.388, 10.575, 3.831], [1.83, 10.06, 7.349], [7.669, 6.127, 9.579], [11.068, 0.072, 11.025], [3.486, 0.161, 1.264], [7.12, 6.022, 4.753], [1.577, 4.338, 0.665]], "O": [[9.895, 6.401, 4.88], [1.873, 3.068, 8.452], [10.228, 9.804, 5.926], [8.796, 4.794, 0.047], [3.203, 2.878, 5.015], [0.482, 6.128, 7.893], [1.348, 10.632, 1.694], [3.366, 5.514, 8.063], [4.646, 2.216, 1.52], [6.205, 2.18, 3.831], [5.938, 9.509, 10.778], [5.383, 7.647, 3.462], [8.031, 3.441, 8.886], [4.342, 2.679, 9.049], [2.895, 8.108, 6.373], [6.139, 3.62, 6.339], [11.078, 4.23, 9.706], [3.487, 8.38, 9.012], [1.254, 0.281, 9.124], [8.766, 10.268, 0.251], [5.018, 11.043, 3.035], [6.351, 6.772, 0.464], [4.927, 1.235, 5.611], [8.063, 5.647, 7.156], [10.815, 3.062, 1.009], [9.627, 1.842, 10.299], [7.684, 8.076, 5.528], [5.227, 9.607, 5.284], [9.823, 7.02, 9.64], [4.199, 6.188, 1.607], [2.984, 6.693, 3.988], [7.801, 11.169, 3.838], [0.037, 2.894, 3.727], [9.451, 8.941, 2.718], [7.274, 10.658, 6.302], [7.751, 8.312, 8.207], [7.243, 0.667, 9.545], [10.149, 1.302, 5.44], [9.667, 0.201, 8.222], [8.763, 3.774, 5.192], [1.555, 6.476, 10.839], [8.337, 6.139, 2.667], [0.025, 6.123, 2.032], [3.922, 8.909, 1.073], [2.835, 9.405, 3.715], [7.994, 1.717, 7.125], [0.353, 8.664, 8.233], [3.245, 0.844, 7.503], [2.091, 1.825, 11.149], [6.893, 9.295, 2.019], [3.906, 0.03, 10.007], [5.118, 4.686, 4.052], [5.623, 5.212, 9.744], [0.391, 8.853, 11.034], [0.818, 3.943, 5.836], [9.911, 0.633, 2.294], [5.405, 9.958, 8.053], [1.869, 0.292, 5.313], [8.406, 3.139, 2.297], [5.314, 7.314, 6.798], [7.03, 0.723, 1.151], [0.437, 8.228, 3.588], [6.355, 4.226, 1.272], [3.634, 4.436, 10.923], [10.106, 3.42, 7.273], [2.411, 4.327, 2.93]], "Ta": [[8.467, 10.4, 2.163], [6.392, 2.348, 1.957], [6.01, 0.015, 4.51], [0.383, 7.489, 9.744], [0.519, 4.273, 7.903], [3.804, 8.243, 4.673], [7.97, 3.744, 6.964], [6.54, 8.812, 6.898], [10.148, 7.081, 3.182], [2.673, 1.552, 9.379], [9.158, 0.085, 6.459], [5.532, 8.069, 1.555]]}}, "run_times": ["melt and quench on the learned potential PET-MAD-S 1.6 (with VASP's single points, to correct its pressure), 6 runs (96 to 102 atoms): 5,962 to 8,326 s each on 4 vCPUs (AMD EPYC).", "r²SCAN+rVV10 relaxation in VASP, 6 runs (96 to 102 atoms): 887 to 4,348 s each on 16 vCPUs (AMD EPYC, Intel Xeon).", "r²SCAN response to a field in VASP, 4 runs (101 to 102 atoms): 1,595 to 3,829 s each on 16 vCPUs (AMD EPYC, Intel Xeon).", "r²SCAN+rVV10 force constants in VASP, 4 runs (101 to 102 atoms): 708 to 1,120 s each on 16 vCPUs (AMD EPYC, Intel Xeon).", "r²SCAN+rVV10 elastic constants in VASP, 5 runs (96 to 102 atoms): 1,225 to 3,879 s each on 16 vCPUs (AMD EPYC).", "HSE06 levels in VASP, 4 runs (101 to 102 atoms): 298 to 463 s each on 16 vCPUs (AMD EPYC, Intel Xeon).", "r²SCAN optical spectrum in VASP, 4 runs (101 to 102 atoms): 923 to 1,079 s each on 16 vCPUs (AMD EPYC).", "r²SCAN+rVV10 elastic constants in VASP, with no result: 2,483 s on 16 vCPUs (AMD EPYC)."]}